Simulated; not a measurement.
{"formula": "Sn3O4", "space_group": "P2_1/c", "property": "orbital make-up of the electronic states", "method": {"name": "r²SCAN+rVV10, with Löwdin's projections of the states", "program": "our DFT code", "known_error": "In our tests on 61 crystals, our DFT code and VASP agreed within 0.05 eV on a centre and 1 point on a share nine times in ten, but another choice of orbitals often changes a share by 10 to 60% of itself, and typically moves a centre by 0.1 eV, or by 0.3 for an early metal's d and 0.7 for a metal's p."}, "notes": ["Our DFT code projects the states on free atoms' orbitals, made orthogonal by Löwdin's method, and our own script averages over energy, so counts and shares are approximate.", "A shell's centre is the mean energy of the middle 80% of its filled states, over all its element's atoms, and its marks are the means around their 10% and 90% points. Its count includes its share of the bonds, so a formally empty shell has one too.", "What a shell has below the lowest energy that is counted, as in the 2s bands of N, O and F, is left out, so its count can be short.", "Energies are from the valence-band top, and states are counted down to −12 eV, or −17 for Sn 5s. A shell may have gaps between its marks, so its centre is a mean and needn't be a level. Weight in a distant band can pull a mark far out, and the centre too.", "The shares of the highest filled and the lowest empty state are means over any states that are degenerate with them. Those within 0.3 eV can differ, since a flatter band nearby can outweigh that state.", "The rest of the states lies in shells that aren't named, such as most elements' outer s, or in no orbital, as between the atoms.", "These states are calculated without spin–orbit coupling, which would split Sn 5p.", "The remaining notes are on the crystal's structure and ground state.", "The gap in r²SCAN+rVV10 is typically 20 to 30% too narrow, by our tests."], "structure": {"cell": {"a": 8.142, "b": 4.843, "c": 5.751, "beta": 94.85}, "sites": [["Sn", "2a", 0, 0, 0], ["Sn", "4e", 0.3263, 0.0018, 0.7091], ["O", "4e", 0.0966, 0.1976, 0.7246], ["O", "4e", 0.2313, 0.6803, 0.5027]], "relaxed_in": "r²SCAN+rVV10", "starting_structure": "a calculated one from the Materials Cloud three-dimensional crystals database, as copied in the data set Massive Atomic Diversity"}, "values": {"filled_shells": {"Sn 5s": {"electrons_per_atom": 1.2, "centre_eV": -5.01, "lower_mark_eV": -8.2, "upper_mark_eV": -0.5}, "Sn 5p": {"electrons_per_atom": 1.2, "centre_eV": -3.62, "lower_mark_eV": -6.1, "upper_mark_eV": -0.9}, "O 2p": {"electrons_per_atom": 5.0, "centre_eV": -3.63, "lower_mark_eV": -7.0, "upper_mark_eV": -1.8}}, "shares_within_0.3_eV_of_the_valence_band_top_percent": {"Sn 5s": 44, "O 2p": 31, "Sn 5p": 22, "the rest": 3}, "shares_within_0.3_eV_of_the_conduction_band_bottom_percent": {"Sn 5p": 72, "O 2p": 12, "Sn 5s": 4, "the rest": 12}, "shares_of_the_highest_filled_state_percent": {"Sn 5s": 45, "O 2p": 30, "Sn 5p": 24, "the rest": 2}, "shares_of_the_lowest_empty_state_percent": {"Sn 5p": 74, "O 2p": 10, "Sn 5s": 3, "the rest": 12}}, "ground_state": {"method": "r²SCAN+rVV10", "program": "our DFT code", "energy_above_hull_meV_per_atom": 25, "magnetic_order": "none"}, "run_times": {"this_property": ["Our DFT code, r²SCAN+rVV10 single point with density of states (14 atoms, 75 k-points, 840-point k-mesh for the density of states): 34 s on 16 vCPUs (Intel Xeon)."]}}